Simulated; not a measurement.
{"material": "amorphous C₆₄Si₁₉B₁₇ at 2.982 g/cm³", "nominal_atomic_percent": {"B": 17.0, "C": 64.0, "Si": 19.0}, "how_its_cells_were_made": "Learned potentials (NEPs) cooled 6 melts of about 100 atoms (starting temperature 4100 to 4600 K) at 9 to 38 K/ps, at the stated density. Of several coolings of each, the amorphous one of lowest energy was annealed by the learned potential PET-MAD. The amorphous ones were 4 from NEP89 and 2 from the NEP fitted to PBEsol. VASP, in r²SCAN+rVV10 without spin, then relaxed each glass's atoms at 0 K. Springs hindered gas molecules from forming while it was hot. The density is an input. So fast a quench leaves far more dangling bonds than a real film has, and the composition may really crystallise or unmix.", "cell": "Number 6 of 6. One cell's values scatter about the glass's.", "atoms_in_the_cell": {"B": 18, "C": 65, "Si": 19}, "structure": {"method": "A learned potential's quench, last relaxed in r²SCAN+rVV10 by our DFT code.", "cubic_cell_side_angstrom": 9.436, "positions_angstrom": {"B": [[8.34, 0.82, 7.93], [4.06, 1.07, 7.61], [1.32, 5.42, 8.54], [5.49, 8.47, 5.04], [1.29, 8.2, 6.76], [3.0, 1.2, 3.33], [7.6, 3.45, 1.01], [4.49, 8.82, 8.8], [9.03, 2.6, 7.55], [3.78, 4.01, 0.13], [7.19, 1.75, 2.52], [2.03, 7.27, 1.39], [4.42, 8.34, 3.09], [0.04, 4.15, 1.24], [1.89, 5.62, 6.26], [8.32, 6.74, 4.38], [0.94, 8.09, 4.92], [5.17, 1.03, 2.2]], "C": [[8.23, 1.26, 3.54], [3.1, 9.11, 2.87], [4.88, 3.05, 0.86], [5.98, 2.92, 4.38], [4.49, 5.82, 2.43], [0.55, 5.38, 0.46], [6.86, 6.26, 7.65], [5.38, 4.67, 2.87], [1.41, 4.51, 7.26], [7.08, 1.9, 8.1], [8.32, 9.1, 3.44], [4.42, 5.26, 6.13], [4.79, 6.23, 0.97], [4.3, 3.82, 6.6], [5.88, 7.15, 0.7], [7.19, 5.52, 8.97], [0.93, 8.39, 8.23], [3.83, 7.87, 7.72], [6.27, 0.18, 5.81], [6.61, 1.33, 0.06], [7.53, 4.21, 9.11], [2.63, 1.63, 7.35], [5.24, 1.07, 6.51], [5.89, 2.05, 7.33], [7.55, 1.92, 1.05], [1.82, 7.23, 3.92], [5.73, 9.07, 2.81], [6.81, 9.26, 9.37], [5.69, 6.85, 4.51], [0.88, 6.78, 6.27], [5.73, 5.48, 5.29], [1.95, 8.18, 2.67], [0.17, 1.65, 8.53], [4.35, 5.49, 9.35], [8.04, 9.07, 8.85], [3.19, 6.82, 4.54], [1.43, 5.85, 1.66], [8.08, 7.26, 7.38], [9.19, 2.33, 6.01], [0.82, 2.83, 1.6], [5.56, 3.4, 7.15], [8.22, 4.12, 2.27], [5.76, 4.38, 4.23], [6.76, 4.01, 7.01], [8.97, 6.49, 6.55], [2.84, 2.17, 4.48], [6.95, 8.46, 3.17], [5.35, 3.42, 2.11], [2.94, 1.01, 0.47], [0.81, 4.22, 4.17], [3.14, 5.53, 5.34], [5.73, 8.35, 0.14], [8.28, 5.53, 5.74], [4.22, 0.91, 9.15], [7.69, 3.35, 7.95], [8.87, 7.91, 8.55], [5.84, 2.35, 2.95], [6.92, 5.31, 6.35], [4.41, 6.87, 3.6], [6.93, 6.99, 3.64], [3.37, 0.84, 1.93], [8.82, 8.31, 4.7], [5.24, 1.58, 0.59], [7.13, 6.35, 0.79], [1.86, 9.12, 5.67]], "Si": [[2.85, 3.42, 7.79], [8.91, 6.94, 0.65], [2.59, 4.01, 4.15], [2.33, 7.23, 8.81], [7.5, 1.76, 5.13], [0.6, 5.92, 3.4], [4.44, 2.37, 5.37], [9.29, 1.43, 0.85], [2.58, 2.66, 1.22], [1.63, 0.67, 8.57], [9.32, 2.93, 3.2], [3.56, 8.3, 5.77], [4.87, 6.33, 7.72], [7.18, 5.58, 2.47], [1.63, 1.46, 5.81], [0.19, 8.77, 2.02], [2.93, 4.85, 2.02], [7.91, 8.89, 6.35], [0.12, 4.12, 5.83]]}}, "density": {"method": "It's an input.", "g_per_cm3": 2.98}, "pressure": {"method": "The static pressure at that density, in r²SCAN+rVV10 by our DFT code.", "known_error": "It was within 1.5 GPa of VASP's in 19 films. It depends on the quench, and isn't a prediction of a deposited film's stress.", "gpa": 9.9}, "thermal_conductivity": {"method": "Calculated by the harmonic theory of Allen and Feldman, in r²SCAN+rVV10 without spin, by our plane-wave PAW DFT code. That relaxed the cell's atoms again at its volume, to 0.003 eV/Å, and found its force constants by perturbation theory, at 500 eV and the k-point (¼, ¼, ¼). They were interpolated to 4×4×4 wavevectors, with the long-ranged forces of the Born charges. A mode's diffusivity sums its couplings to the others by the heat flux, and we gave that sum's delta function a Gaussian's standard deviation of 2.3 meV, which is four spacings of the lower half of the modes. The modes have Bose–Einstein statistics, and the structure is frozen at every temperature. Anharmonicity, the long free paths of sound waves, any electrons' heat and a film's interfaces are left out.", "known_error": "It failed its check, and can read far too low. For 17 films of silicon nitride, silicon and carbon at room temperature, it gave a median 0.7 of the measured value, and 0.4 to 1.0 for eight in ten. It told them apart no better than one constant does. Hydrogenated silicon came out at a third of the measured value, and a bulk diamond-like carbon at under a tenth. Three carbon films read 0.8 to 1.5 at room temperature, and 0.4 to 0.9 at 100 K.", "cautions": ["Some of these results are doubtful; see the notes after them."], "at_300_k_w_per_m_k": 1.53, "along_x_y_and_z_at_300_k_w_per_m_k": [1.46, 1.66, 1.47], "by_temperature_w_per_m_k": {"100 K": 0.482, "150 K": 0.832, "200 K": 1.12, "250 K": 1.35, "300 K": 1.53, "400 K": 1.77, "500 K": 1.92, "600 K": 2.01}, "notes_on_the_results": {"cautions": ["In this cell, halving or doubling the Gaussian changes the value at 300 K by 11%.", "In this cell, halving or doubling the Gaussian changes the value at 100 K by 29%."]}}, "dielectric_response": {"method": "Perturbation theory in r²SCAN+rVV10 by our DFT code, on a shifted 2×2×2 mesh, with the ions' part from the harmonic modes at Γ. One soft mode can dominate that part in a cell.", "known_error": "These weren't checked against measurements, and defect levels in a quenched cell's gap can inflate them. In 16 cells the electronic constant was a median 7% above that of a method in VASP, and the static one 11%.", "electronic_dielectric_constant": 12.0, "static_dielectric_constant": 16.6, "mean_born_charges_e": {"B": 1.27, "C": -1.08, "Si": 2.49}}, "run_times": ["r²SCAN+rVV10 relaxation, perturbation theory with a field and Allen–Feldman sums in our DFT code (102 atoms): 493 s on 16 vCPUs (AMD EPYC)."]}